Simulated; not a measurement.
{"material": "VIr on F-terminated diamond(110)", "family": "contacts to diamond", "design": {"semiconductor": "diamond", "face": "(110)", "contact": "VIr", "termination": "F"}, "name": "VIr on F-terminated diamond(110)", "semiconductor": "diamond", "semiconductor_face": "(110)", "contact": "VIr", "contact_structure": "relaxed from COD 2310206", "contact_space_group": "Cmmm", "spin": "none, so any magnetic order is left out", "terminating_element": "F", "segregated_element": null, "method": "Periodic cells of alternating semiconductor and contact, each with two interfaces and its own orientation of the contact, which takes the strain. The learned potential PET-MAD chose each cell's endings and arrangement. Our DFT code then relaxed all but the semiconductor's middle in r²SCAN (PAW, 480 eV). A barrier joins r²SCAN's Fermi level to the bulk's HSE06 band edges through the electrostatic potential in that middle, with spin–orbit coupling in the valence edge. It and the interface energy are means of the cell's two interfaces. The interface energy is against the bulk semiconductor and the strained contact, whose strain energy is the learned potential's, at the chemical potentials given, which are in the middle of any range that is left free, and against the pure element for any added atoms. That with no reservoir has each cell at the potentials that favour it least, of those that the two crystals allow. A relaxation has settled once its forces are under 0.12 eV/Å and the next step promises under 0.03 eV, or once they are under 0.35 eV/Å and two steps have gained under 0.03 eV.", "check_against_measurements": {"summary": "This method failed its comparison with measurements on such contacts. Against published hole barriers of 38 contacts on bare or terminated diamond, it was 0.62 eV off (root mean square), and 0.31 eV too high on average. The difference between two contacts or terminations was 0.66 eV off, which ties with the 0.67 eV of predicting none. Compounds and interface energies are unchecked. That comparison came before terminated faces were made to keep their order, and a rerun of most of those cases was no better. The calculated gap is 5.30 eV, against a measured 5.47 (as quoted by Baumann and Nemanich, Journal of Applied Physics 83, 2072, 1998). So these values are this method's, and aren't known to be a real contact's.", "properties": {}}, "notes": ["the interface energy includes the added atoms' binding, against their own gas or crystal, so it can be negative", "every interface is clean and at 0 K; the search lets the outer 3 to 4 Å of each crystal mix, which for a reactive metal can take up most or all of the contact, as that may be only 11 Å thick", "the search is short and can miss the lowest arrangement, and the barriers have no image lowering or band bending", "the k-mesh is shifted to leave out the zone's centre, so states at a band's very edge aren't sampled; a negative barrier means that the Fermi level lies in the band, and its size is rough", "VASP supplied the band edges' small steps from the k-mesh to the true extrema, and the spin–orbit shift", "each face has one terminating atom for each of its outer atoms, and the search favoured arrangements that keep that layer on it under the contact"], "caution": "Some of these results are doubtful; see the notes after them.", "electron_barrier_eV": 0.91, "hole_barrier_eV": 4.39, "hse06_band_gap_eV": 5.3, "interface_energy_J_per_m2": -1.86, "interface_energy_with_no_reservoir_J_per_m2": -1.57, "values_are": "means over the cells", "cells_without_a_result": 0, "barrier_standard_error_eV": 0.47, "barrier_standard_error_is": "from these cells' scatter", "chemical_potentials_against_the_elements_eV": {"C": 0.0, "V": -0.61, "Ir": -0.61}, "cells": [{"contact_face": "(111)", "contact_strains_percent": [-0.8, -1.7], "area_angstrom2": 44.8, "formula": "C140F20Ir22V24", "electron_barrier_eV": 0.44, "hole_barrier_eV": 4.86, "interface_energy_J_per_m2": -1.5, "rough_electron_barriers_at_the_semiconductors_upper_and_lower_faces_from_the_field_in_its_middle_eV": [0.13, 0.75], "k_mesh": [6, 4, 1], "largest_force_eV_per_angstrom": 0.316, "relaxation_settled": true, "thickest_mixed_layer_angstrom": 0.0, "contact_atoms": 46, "contact_atoms_over_3.6_angstrom_from_the_semiconductors": 46, "structure_from_the_learned_potential": {"lattice_angstrom": [[-2.518, 3.561, 0.0], [-7.553, -7.121, 0.0], [-2.646, -0.28, 35.887]], "species": ["V", "V", "Ir", "Ir", "Ir", "Ir", "V", "V", "Ir", "Ir", "V", "V", "F", "F", "F", "F", "F", "F", "F", "F", "F", "F", "C", "C", "C", "C", "C", "C", "C", "C", "C", "C", "C", "C", "C", "C", "C", "C", "C", "C", "C", "C", "C", "C", "C", "C", "C", "C", "C", "C", "C", "C", "C", "C", "C", "C", "C", "C", "C", "C", "C", "C", "C", "C", "C", "C", "C", "C", "C", "C", "C", "C", "C", "C", "C", "C", "C", "C", "C", "C", "C", "C", "C", "C", "C", "C", "C", "C", "C", "C", "C", "C", "C", "C", "C", "C", "C", "C", "C", "C", "C", "C", "C", "C", "C", "C", "C", "C", "C", "C", "C", "C", "C", "C", "C", "C", "C", "C", "C", "C", "C", "C", "C", "C", "C", "C", "C", "C", "C", "C", "C", "C", "C", "C", "C", "C", "C", "C", "C", "C", "C", "C", "C", "C", "C", "C", "C", "C", "C", "C", "C", "C", "C", "C", "C", "C", "C", "C", "C", "C", "C", "C", "F", "F", "F", "F", "F", "F", "F", "F", "F", "F", "V", "V", "V", "V", "Ir", "Ir", "Ir", "Ir", "V", "V", "Ir", "Ir", "V", "V", "V", "V", "Ir", "Ir", "Ir", "Ir", "V", "V", "V", "V", "Ir", "Ir", "Ir", "Ir", "V", "V", "V", "V", "Ir", "Ir"], "cartesian_positions_angstrom": [[-1.179, -0.715, -13.969], [-4.946, -4.28, -13.955], [-6.606, -6.352, -14.012], [-2.829, -2.803, -13.996], [-1.486, 1.713, -12.92], [-5.248, -1.866, -12.884], [-3.243, -0.357, -12.831], [-7.035, -3.915, -12.83], [-7.822, -1.837, -11.835], [-4.046, 1.716, -11.826], [-7.473, -6.829, -11.62], [-3.627, -3.257, -11.569], [-2.483, 3.138, -9.438], [-5.028, -0.417, -9.446], [-5.055, -3.986, -9.431], [-3.777, -2.131, -9.389], [-1.27, 1.403, -9.38], [-7.572, -3.984, -9.41], [-2.532, -0.42, -9.407], [-3.763, 1.453, -9.322], [-6.287, -2.128, -9.331], [-6.309, -5.68, -9.321], [-3.787, -2.699, -8.127], [-5.046, 0.035, -8.136], [-5.048, -3.525, -8.127], [-1.261, 0.865, -8.126], [-2.523, 0.034, -8.117], [-7.56, -3.529, -8.12], [-7.556, -7.084, -8.116], [-6.305, -2.696, -8.102], [-3.784, 0.861, -8.095], [-8.818, -2.698, -8.09], [-2.517, 2.646, -6.928], [-5.039, -0.912, -6.934], [-3.78, -1.772, -6.928], [-5.036, -4.472, -6.929], [-8.812, -5.334, -6.92], [-2.522, -0.908, -6.922], [-6.296, -1.774, -6.913], [-7.554, -4.471, -6.925], [-3.779, 1.79, -6.909], [-6.297, -5.333, -6.905], [-5.039, -0.005, -5.667], [-0.003, 0.001, -5.663], [-3.778, -2.672, -5.659], [-5.033, -3.564, -5.665], [-3.783, 0.888, -5.654], [-6.294, -2.674, -5.653], [-1.262, 0.889, -5.657], [-7.557, -3.563, -5.661], [-2.52, -0.0, -5.658], [-8.814, -2.672, -5.65], [-5.034, -0.893, -4.403], [-7.556, -4.453, -4.403], [-3.777, 1.78, -4.399], [-2.519, -0.892, -4.402], [-6.295, -5.339, -4.398], [-2.52, 2.67, -4.404], [-8.816, -5.34, -4.402], [-3.775, -1.78, -4.403], [-6.294, -1.78, -4.401], [-5.034, -4.453, -4.403], [-5.036, 0.0, -3.147], [-6.294, -2.67, -3.147], [-2.518, 0.0, -3.147], [-3.777, -2.67, -3.147], [0.0, 0.0, -3.147], [-3.777, 0.89, -3.147], [-7.553, -3.561, -3.147], [-1.259, 0.89, -3.147], [-5.036, -3.561, -3.147], [-8.812, -2.67, -3.147], [-3.777, 1.78, -1.888], [-5.036, -0.89, -1.888], [-1.259, 1.78, -1.888], [-2.518, -0.89, -1.888], [-6.294, -5.341, -1.888], [-2.518, 2.67, -1.888], [-6.294, -1.78, -1.888], [-7.553, -4.451, -1.888], [-3.777, -1.78, -1.888], [-5.036, -4.451, -1.888], [0.0, 0.0, -0.629], [-3.777, 0.89, -0.629], [-7.553, -3.561, -0.629], [-1.259, 0.89, -0.629], [-5.036, -3.561, -0.629], [-8.812, -2.67, -0.629], [-5.036, 0.0, -0.629], [-6.294, -2.67, -0.629], [-2.518, 0.0, -0.629], [-3.777, -2.67, -0.629], [-6.294, -5.341, 0.629], [-2.518, 2.67, 0.629], [-6.294, -1.78, 0.629], [-7.553, -4.451, 0.629], [-3.777, -1.78, 0.629], [-5.036, -4.451, 0.629], [-3.777, 1.78, 0.629], [-5.036, -0.89, 0.629], [-1.259, 1.78, 0.629], [-2.518, -0.89, 0.629], [-5.036, -3.561, 1.888], [-8.812, -2.67, 1.888], [-5.036, 0.0, 1.888], [-6.294, -2.67, 1.888], [-2.518, 0.0, 1.888], [-3.777, -2.67, 1.888], [0.0, 0.0, 1.888], [-3.777, 0.89, 1.888], [-7.553, -3.561, 1.888], [-1.259, 0.89, 1.888], [-3.777, -1.78, 3.147], [-5.036, -4.451, 3.147], [-3.777, 1.78, 3.147], [-5.036, -0.89, 3.147], [-1.259, 1.78, 3.147], [-2.518, -0.89, 3.147], [-6.294, -5.341, 3.147], [-2.518, 2.67, 3.147], [-6.294, -1.78, 3.147], [-7.553, -4.451, 3.147], [-6.29, -2.676, 4.4], [-7.554, -7.119, 4.401], [-3.78, -2.67, 4.406], [-7.551, -3.562, 4.402], [-5.038, -0.001, 4.408], [-1.26, 0.89, 4.407], [-3.781, 0.892, 4.4], [-2.522, 0.002, 4.402], [-8.81, -2.673, 4.401], [-5.034, -3.567, 4.404], [-2.517, 2.676, 5.66], [-6.291, -1.78, 5.656], [-5.033, -0.9, 5.66], [-2.516, -0.893, 5.657], [-3.772, 1.788, 5.654], [-5.037, -4.458, 5.661], [-1.264, 1.786, 5.66], [-6.296, -5.344, 5.664], [-7.553, -4.455, 5.655], [-3.773, -1.78, 5.662], [-6.299, -2.686, 6.916], [-5.039, -3.547, 6.925], [-7.549, -3.554, 6.915], [-5.035, 0.011, 6.921], [-2.513, 0.02, 6.917], [0.002, 0.02, 6.922], [-3.775, 0.874, 6.914], [-8.806, -2.696, 6.927], [-3.776, -2.687, 6.926], [-1.255, 0.879, 6.917], [-3.767, 1.821, 8.088], [-6.298, -5.306, 8.112], [-7.559, -4.483, 8.099], [-2.512, -0.925, 8.1], [-5.034, -4.488, 8.11], [-6.29, -1.752, 8.115], [-8.813, -5.316, 8.114], [-2.511, 2.642, 8.107], [-3.769, -1.754, 8.12], [-5.027, -0.923, 8.123], [-3.749, 1.286, 9.367], [-7.574, -3.954, 9.35], [-1.261, 1.304, 9.387], [-5.027, -0.414, 9.397], [-3.763, -2.267, 9.387], [-6.313, -2.255, 9.391], [-2.523, 3.152, 9.382], [-5.03, -3.949, 9.397], [-2.513, -0.416, 9.396], [-6.312, -5.802, 9.426], [-1.728, -1.336, 11.263], [-5.444, -4.978, 11.275], [-4.905, -1.094, 12.283], [-8.675, -4.666, 12.337], [-6.584, -3.065, 12.484], [-2.845, 0.542, 12.482], [-2.822, -2.14, 13.366], [-6.572, -5.723, 13.382], [-0.634, -0.53, 13.325], [-4.374, -4.106, 13.344], [-1.551, 1.457, 14.774], [-5.322, -2.112, 14.776], [-3.699, -0.102, 14.783], [-7.462, -3.671, 14.791], [-9.536, -3.286, 15.782], [-5.76, 0.278, 15.789], [-1.572, -1.26, 15.777], [-5.34, -4.829, 15.784], [-7.899, -4.807, 17.156], [-4.126, -1.243, 17.155], [-2.475, 0.78, 17.167], [-6.246, -2.787, 17.167], [-8.307, -2.409, 18.165], [-4.536, 1.157, 18.16], [-2.88, 3.179, 18.182], [-6.656, -0.387, 18.187], [-6.692, -3.937, 19.531], [-2.92, -0.371, 19.524], [-8.818, -5.46, 19.537], [-5.044, -1.903, 19.539], [-7.1, -1.548, 20.578], [-3.326, 2.02, 20.559], [-9.23, -3.074, 20.585], [-5.459, 0.488, 20.579]]}, "structure_relaxed_in_r2scan": {"lattice_angstrom": [[-2.518, 3.561, 0.0], [-7.553, -7.121, 0.0], [-2.754, -0.296, 37.3]], "species": ["V", "V", "Ir", "Ir", "Ir", "Ir", "V", "V", "Ir", "Ir", "V", "V", "F", "F", "F", "F", "F", "F", "F", "F", "F", "F", "C", "C", "C", "C", "C", "C", "C", "C", "C", "C", "C", "C", "C", "C", "C", "C", "C", "C", "C", "C", "C", "C", "C", "C", "C", "C", "C", "C", "C", "C", "C", "C", "C", "C", "C", "C", "C", "C", "C", "C", "C", "C", "C", "C", "C", "C", "C", "C", "C", "C", "C", "C", "C", "C", "C", "C", "C", "C", "C", "C", "C", "C", "C", "C", "C", "C", "C", "C", "C", "C", "C", "C", "C", "C", "C", "C", "C", "C", "C", "C", "C", "C", "C", "C", "C", "C", "C", "C", "C", "C", "C", "C", "C", "C", "C", "C", "C", "C", "C", "C", "C", "C", "C", "C", "C", "C", "C", "C", "C", "C", "C", "C", "C", "C", "C", "C", "C", "C", "C", "C", "C", "C", "C", "C", "C", "C", "C", "C", "C", "C", "C", "C", "C", "C", "C", "C", "C", "C", "C", "C", "F", "F", "F", "F", "F", "F", "F", "F", "F", "F", "V", "V", "V", "V", "Ir", "Ir", "Ir", "Ir", "V", "V", "Ir", "Ir", "V", "V", "V", "V", "Ir", "Ir", "Ir", "Ir", "V", "V", "V", "V", "Ir", "Ir", "Ir", "Ir", "V", "V", "V", "V", "Ir", "Ir"], "cartesian_positions_angstrom": [[-1.229, -0.79, -14.929], [-5.008, -4.349, -14.933], [-6.562, -6.388, -14.958], [-2.784, -2.826, -14.962], [-1.45, 1.696, -13.896], [-5.229, -1.862, -13.903], [-3.215, -0.339, -13.67], [-6.99, -3.9, -13.671], [-7.748, -1.742, -12.695], [-3.972, 1.821, -12.694], [-7.433, -6.844, -12.7], [-3.664, -3.286, -12.71], [-2.505, 3.08, -9.373], [-5.028, -0.465, -9.367], [-5.006, -4.029, -9.37], [-3.769, -2.168, -9.362], [-1.231, 1.369, -9.357], [-7.528, -4.042, -9.368], [-2.516, -0.474, -9.369], [-3.753, 1.385, -9.358], [-6.282, -2.178, -9.36], [-6.272, -5.743, -9.357], [-3.765, -2.684, -8.123], [-5.024, 0.038, -8.121], [-5.016, -3.53, -8.123], [-1.24, 0.853, -8.118], [-2.506, 0.026, -8.125], [-7.535, -3.541, -8.124], [-7.532, -7.1, -8.124], [-6.279, -2.699, -8.124], [-3.76, 0.867, -8.123], [-8.792, -2.7, -8.12], [-2.506, 2.651, -6.926], [-5.033, -0.896, -6.929], [-3.774, -1.763, -6.92], [-5.025, -4.462, -6.926], [-8.801, -5.336, -6.923], [-2.51, -0.906, -6.924], [-6.285, -1.769, -6.927], [-7.544, -4.471, -6.925], [-3.771, 1.791, -6.922], [-6.282, -5.33, -6.925], [-5.033, 0.002, -5.664], [0.011, -0.004, -5.668], [-3.773, -2.667, -5.664], [-5.03, -3.56, -5.665], [-3.771, 0.89, -5.662], [-6.289, -2.67, -5.667], [-1.249, 0.886, -5.662], [-7.543, -3.565, -5.67], [-2.512, 0.0, -5.666], [-8.801, -2.673, -5.667], [-5.036, -0.891, -4.408], [-7.549, -4.45, -4.407], [-3.772, 1.78, -4.405], [-2.514, -0.89, -4.406], [-6.291, -5.345, -4.409], [-2.515, 2.672, -4.406], [-8.809, -5.341, -4.406], [-3.774, -1.78, -4.406], [-6.295, -1.784, -4.407], [-5.033, -4.449, -4.405], [-5.036, 0.0, -3.147], [-6.294, -2.67, -3.147], [-2.518, 0.0, -3.147], [-3.777, -2.67, -3.147], [0.0, 0.0, -3.147], [-3.777, 0.89, -3.147], [-7.553, -3.561, -3.147], [-1.259, 0.89, -3.147], [-5.036, -3.561, -3.147], [-8.812, -2.67, -3.147], [-3.777, 1.78, -1.888], [-5.036, -0.89, -1.888], [-1.259, 1.78, -1.888], [-2.518, -0.89, -1.888], [-6.294, -5.341, -1.888], [-2.518, 2.67, -1.888], [-6.294, -1.78, -1.888], [-7.553, -4.451, -1.888], [-3.777, -1.78, -1.888], [-5.036, -4.451, -1.888], [0.0, 0.0, -0.629], [-3.777, 0.89, -0.629], [-7.553, -3.561, -0.629], [-1.259, 0.89, -0.629], [-5.036, -3.561, -0.629], [-8.812, -2.67, -0.629], [-5.036, 0.0, -0.629], [-6.294, -2.67, -0.629], [-2.518, 0.0, -0.629], [-3.777, -2.67, -0.629], [-6.294, -5.341, 0.629], [-2.518, 2.67, 0.629], [-6.294, -1.78, 0.629], [-7.553, -4.451, 0.629], [-3.777, -1.78, 0.629], [-5.036, -4.451, 0.629], [-3.777, 1.78, 0.629], [-5.036, -0.89, 0.629], [-1.259, 1.78, 0.629], [-2.518, -0.89, 0.629], [-5.036, -3.561, 1.888], [-8.812, -2.67, 1.888], [-5.036, 0.0, 1.888], [-6.294, -2.67, 1.888], [-2.518, 0.0, 1.888], [-3.777, -2.67, 1.888], [0.0, 0.0, 1.888], [-3.777, 0.89, 1.888], [-7.553, -3.561, 1.888], [-1.259, 0.89, 1.888], [-3.777, -1.78, 3.147], [-5.036, -4.451, 3.147], [-3.777, 1.78, 3.147], [-5.036, -0.89, 3.147], [-1.259, 1.78, 3.147], [-2.518, -0.89, 3.147], [-6.294, -5.341, 3.147], [-2.518, 2.67, 3.147], [-6.294, -1.78, 3.147], [-7.553, -4.451, 3.147], [-6.293, -2.671, 4.406], [-7.55, -7.121, 4.408], [-3.774, -2.667, 4.409], [-7.554, -3.56, 4.406], [-5.036, -0.002, 4.406], [-1.257, 0.888, 4.403], [-3.777, 0.888, 4.406], [-2.517, -0.0, 4.407], [-8.811, -2.667, 4.407], [-5.032, -3.56, 4.41], [-2.518, 2.664, 5.665], [-6.295, -1.778, 5.662], [-5.036, -0.887, 5.667], [-2.516, -0.89, 5.667], [-3.778, 1.775, 5.667], [-5.037, -4.451, 5.673], [-1.259, 1.774, 5.663], [-6.295, -5.339, 5.667], [-7.556, -4.454, 5.661], [-3.778, -1.776, 5.666], [-6.3, -2.68, 6.92], [-5.037, -3.541, 6.937], [-7.555, -3.55, 6.921], [-5.039, 0.013, 6.932], [-2.518, 0.01, 6.933], [0.001, 0.012, 6.927], [-3.778, 0.873, 6.93], [-8.811, -2.682, 6.926], [-3.776, -2.681, 6.926], [-1.26, 0.875, 6.923], [-3.781, 1.808, 8.121], [-6.297, -5.313, 8.125], [-7.556, -4.482, 8.115], [-2.523, -0.929, 8.124], [-5.04, -4.482, 8.137], [-6.299, -1.752, 8.11], [-8.814, -5.316, 8.116], [-2.521, 2.635, 8.124], [-3.785, -1.752, 8.119], [-5.042, -0.92, 8.125], [-3.782, 1.288, 9.39], [-7.574, -3.983, 9.372], [-1.256, 1.285, 9.356], [-5.03, -0.434, 9.383], [-3.802, -2.275, 9.36], [-6.275, -2.297, 9.342], [-2.515, 3.12, 9.391], [-5.026, -4.015, 9.436], [-2.528, -0.429, 9.395], [-6.306, -5.823, 9.39], [-1.656, -1.362, 11.75], [-5.397, -4.902, 11.758], [-4.927, -1.142, 12.777], [-8.699, -4.703, 12.785], [-6.609, -3.095, 12.865], [-2.841, 0.465, 12.864], [-2.805, -2.167, 13.781], [-6.579, -5.735, 13.777], [-0.616, -0.553, 13.745], [-4.386, -4.114, 13.758], [-1.582, 1.423, 15.19], [-5.357, -2.138, 15.195], [-3.74, -0.115, 15.246], [-7.516, -3.678, 15.244], [-9.577, -3.328, 16.193], [-5.801, 0.232, 16.196], [-1.614, -1.294, 16.213], [-5.391, -4.856, 16.214], [-7.942, -4.822, 17.584], [-4.164, -1.261, 17.586], [-2.516, 0.76, 17.61], [-6.293, -2.801, 17.611], [-8.359, -2.432, 18.583], [-4.581, 1.129, 18.584], [-2.921, 3.151, 18.612], [-6.697, -0.41, 18.613], [-6.743, -3.945, 19.97], [-2.966, -0.385, 19.972], [-8.866, -5.488, 19.99], [-5.088, -1.926, 19.99], [-7.147, -1.551, 20.974], [-3.37, 2.009, 20.977], [-9.273, -3.089, 21.023], [-5.495, 0.472, 21.024]]}}, {"contact_face": "(100)", "contact_strains_percent": [-0.1, -5.1], "area_angstrom2": 53.8, "formula": "C180F24Ir24V28", "electron_barrier_eV": 1.37, "hole_barrier_eV": 3.92, "interface_energy_J_per_m2": -2.22, "rough_electron_barriers_at_the_semiconductors_upper_and_lower_faces_from_the_field_in_its_middle_eV": [2.25, 0.49], "k_mesh": [4, 4, 1], "largest_force_eV_per_angstrom": 0.399, "relaxation_settled": false, "thickest_mixed_layer_angstrom": 0.0, "contact_atoms": 52, "contact_atoms_over_3.6_angstrom_from_the_semiconductors": 52, "structure_from_the_learned_potential": {"lattice_angstrom": [[0.0, 7.121, 0.0], [-7.553, -3.561, 0.0], [3.561, -0.759, 35.92]], "species": ["V", "V", "V", "Ir", "Ir", "Ir", "Ir", "Ir", "Ir", "V", "V", "V", "V", "V", "F", "F", "F", "F", "F", "F", "F", "F", "F", "F", "F", "F", "C", "C", "C", "C", "C", "C", "C", "C", "C", "C", "C", "C", "C", "C", "C", "C", "C", "C", "C", "C", "C", "C", "C", "C", "C", "C", "C", "C", "C", "C", "C", "C", "C", "C", "C", "C", "C", "C", "C", "C", "C", "C", "C", "C", "C", "C", "C", "C", "C", "C", "C", "C", "C", "C", "C", "C", "C", "C", "C", "C", "C", "C", "C", "C", "C", "C", "C", "C", "C", "C", "C", "C", "C", "C", "C", "C", "C", "C", "C", "C", "C", "C", "C", "C", "C", "C", "C", "C", "C", "C", "C", "C", "C", "C", "C", "C", "C", "C", "C", "C", "C", "C", "C", "C", "C", "C", "C", "C", "C", "C", "C", "C", "C", "C", "C", "C", "C", "C", "C", "C", "C", "C", "C", "C", "C", "C", "C", "C", "C", "C", "C", "C", "C", "C", "C", "C", "C", "C", "C", "C", "C", "C", "C", "C", "C", "C", "C", "C", "C", "C", "C", "C", "C", "C", "C", "C", "C", "C", "C", "C", "C", "C", "C", "C", "C", "C", "C", "C", "C", "C", "C", "C", "C", "C", "C", "C", "C", "C", "C", "C", "F", "F", "F", "F", "F", "F", "F", "F", "F", "F", "F", "F", "V", "V", "V", "V", "V", "Ir", "Ir", "Ir", "Ir", "Ir", "Ir", "V", "V", "V", "V", "V", "V", "Ir", "Ir", "Ir", "Ir", "Ir", "Ir", "V", "V", "V", "V", "V", "V", "Ir", "Ir", "Ir", "Ir", "Ir", "Ir", "V", "V", "V"], "cartesian_positions_angstrom": [[-4.239, 1.896, -14.081], [-1.694, 3.066, -14.06], [-6.739, 0.702, -14.003], [-3.703, 4.149, -12.885], [-2.226, 0.811, -12.883], [-1.164, 5.382, -12.852], [-4.766, -0.424, -12.843], [-6.237, 3.015, -12.772], [-7.256, -1.607, -12.776], [-4.235, 1.806, -11.784], [-1.668, 3.188, -11.711], [-6.781, 0.668, -11.62], [-5.304, -2.275, -11.249], [-0.607, 0.117, -11.256], [-3.796, 1.353, -9.429], [-1.268, 4.91, -9.394], [-6.264, 1.344, -9.43], [-3.768, 4.907, -9.435], [-1.225, 1.315, -9.426], [-0.011, 3.076, -9.399], [-2.504, 3.029, -9.373], [-6.324, -2.186, -9.361], [-5.063, 3.098, -9.407], [-2.517, -0.498, -9.385], [-5.031, -0.504, -9.361], [-7.51, 3.031, -9.334], [-3.779, 0.866, -8.127], [-1.26, 4.417, -8.115], [-6.291, 0.857, -8.122], [-2.52, 0.027, -8.125], [-7.548, 0.03, -8.116], [-2.52, 3.588, -8.104], [-5.035, 0.029, -8.109], [-3.779, 4.426, -8.129], [-1.258, 0.845, -8.108], [-5.033, 3.595, -8.115], [0.003, 0.025, -8.069], [-6.293, -2.708, -8.076], [-6.294, 1.793, -6.924], [-3.779, 1.795, -6.924], [-1.259, 1.792, -6.921], [-1.268, 5.354, -6.921], [-0.0, 2.654, -6.918], [-2.525, -0.898, -6.922], [-2.519, 2.657, -6.916], [-6.292, -1.764, -6.906], [-3.773, -1.764, -6.922], [-5.034, -0.901, -6.918], [-5.037, 2.657, -6.925], [-0.005, 6.208, -6.9], [-3.781, 0.888, -5.665], [-1.258, 4.453, -5.659], [-7.555, -0.005, -5.659], [-1.264, 0.885, -5.648], [-2.524, -0.001, -5.66], [-2.519, 3.562, -5.656], [-7.554, -3.561, -5.647], [-5.038, 3.566, -5.665], [-3.783, 4.451, -5.661], [-6.294, 0.882, -5.659], [-5.035, -0.004, -5.657], [-6.298, -2.667, -5.646], [-3.783, 1.78, -4.405], [-0.01, 6.224, -4.395], [-2.523, 2.672, -4.403], [-1.276, 5.34, -4.4], [-0.005, 2.669, -4.4], [-1.266, 1.783, -4.399], [-6.297, -1.775, -4.396], [-5.04, 2.675, -4.407], [-6.296, 1.78, -4.407], [-3.788, -1.774, -4.398], [-2.527, -0.886, -4.402], [-5.044, -0.882, -4.403], [0.0, 0.0, -3.147], [-1.259, 4.451, -3.147], [0.0, 3.561, -3.147], [-1.259, 0.89, -3.147], [-5.036, 3.561, -3.147], [-6.294, 0.89, -3.147], [-5.036, 0.0, -3.147], [-6.294, -2.67, -3.147], [-2.518, 3.561, -3.147], [-3.777, 0.89, -3.147], [-2.518, 0.0, -3.147], [-3.777, 4.451, -3.147], [-6.294, -1.78, -1.888], [0.0, 6.231, -1.888], [-6.294, 1.78, -1.888], [0.0, 2.67, -1.888], [-3.777, -1.78, -1.888], [-5.036, 2.67, -1.888], [-3.777, 1.78, -1.888], [-5.036, -0.89, -1.888], [-1.259, 5.341, -1.888], [-2.518, 2.67, -1.888], [-1.259, 1.78, -1.888], [-2.518, -0.89, -1.888], [-5.036, 0.0, -0.629], [-6.294, -2.67, -0.629], [-5.036, 3.561, -0.629], [-6.294, 0.89, -0.629], [-2.518, 0.0, -0.629], [-3.777, 4.451, -0.629], [-2.518, 3.561, -0.629], [-3.777, 0.89, -0.629], [0.0, 0.0, -0.629], [-1.259, 4.451, -0.629], [0.0, 3.561, -0.629], [-1.259, 0.89, -0.629], [-3.777, 1.78, 0.629], [-5.036, -0.89, 0.629], [-3.777, -1.78, 0.629], [-5.036, 2.67, 0.629], [-1.259, 1.78, 0.629], [-2.518, -0.89, 0.629], [-1.259, 5.341, 0.629], [-2.518, 2.67, 0.629], [-6.294, -1.78, 0.629], [-7.553, 2.67, 0.629], [-6.294, 1.78, 0.629], [-7.553, -0.89, 0.629], [-2.518, 3.561, 1.888], [-3.777, 0.89, 1.888], [-2.518, 0.0, 1.888], [-3.777, 4.451, 1.888], [0.0, 3.561, 1.888], [-1.259, 0.89, 1.888], [0.0, 0.0, 1.888], [-1.259, 4.451, 1.888], [-5.036, 0.0, 1.888], [-6.294, -2.67, 1.888], [-5.036, 3.561, 1.888], [-6.294, 0.89, 1.888], [-1.259, 5.341, 3.147], [-2.518, 2.67, 3.147], [-1.259, 1.78, 3.147], [-2.518, -0.89, 3.147], [-6.294, 1.78, 3.147], [-7.553, -0.89, 3.147], [-6.294, -1.78, 3.147], [-7.553, 2.67, 3.147], [-3.777, 1.78, 3.147], [-5.036, -0.89, 3.147], [-3.777, -1.78, 3.147], [-5.036, 2.67, 3.147], [-7.552, -3.558, 4.4], [-2.516, 3.565, 4.399], [-1.256, 0.892, 4.395], [-6.289, -2.671, 4.404], [-7.55, 0.002, 4.401], [-5.031, 3.557, 4.401], [-1.254, 4.45, 4.401], [-5.034, 0.002, 4.4], [-2.511, 0.001, 4.397], [-6.292, 0.891, 4.403], [-3.772, 0.888, 4.402], [-3.777, 4.452, 4.397], [-2.516, -0.89, 5.651], [-1.25, 1.782, 5.648], [-6.289, 1.781, 5.657], [-7.547, -0.889, 5.652], [-5.031, 2.668, 5.656], [-3.773, 1.781, 5.658], [-5.032, -0.892, 5.658], [-1.255, 5.346, 5.653], [-6.292, -1.778, 5.655], [-2.513, 2.669, 5.652], [0.006, 6.232, 5.657], [-3.774, -1.78, 5.652], [-1.254, 0.892, 6.901], [-2.516, 0.008, 6.899], [-6.295, -2.67, 6.915], [-3.775, 4.448, 6.903], [-1.258, 4.451, 6.907], [-5.033, 3.564, 6.908], [0.002, 3.566, 6.904], [0.001, 0.003, 6.916], [-3.774, 0.89, 6.912], [-5.033, 0.008, 6.914], [-2.513, 3.565, 6.909], [-6.292, 0.892, 6.91], [-1.25, 1.803, 8.156], [-2.511, -0.906, 8.154], [-3.773, -1.76, 8.154], [-6.289, -1.76, 8.177], [-5.033, 2.656, 8.174], [-7.547, 2.651, 8.18], [0.003, 2.665, 8.165], [-6.291, 1.798, 8.168], [-1.252, 5.359, 8.17], [-2.51, 2.654, 8.172], [-3.773, 1.801, 8.177], [-5.033, -0.9, 8.176], [-1.256, 0.861, 9.319], [-2.517, 0.041, 9.321], [-3.776, 4.429, 9.347], [-3.778, 0.854, 9.361], [-6.297, 0.865, 9.359], [-5.032, 3.593, 9.359], [-6.293, -2.695, 9.377], [-1.258, 4.42, 9.362], [-0.0, 0.039, 9.368], [-0.001, 3.597, 9.352], [-2.516, 3.6, 9.365], [-5.039, 0.037, 9.383], [-1.306, 1.419, 10.586], [-3.783, 4.955, 10.612], [-2.476, -0.5, 10.597], [-6.281, -2.185, 10.656], [-6.321, 1.406, 10.637], [0.017, 3.09, 10.62], [-1.24, 4.928, 10.662], [-3.728, 1.355, 10.666], [-5.017, 3.079, 10.65], [-5.044, -0.456, 10.678], [-2.536, 3.113, 10.674], [-0.036, 6.704, 10.688], [-3.321, -0.039, 12.487], [-0.506, 1.095, 12.499], [-1.923, 4.087, 12.835], [-4.39, 3.025, 13.006], [-6.977, 1.612, 13.022], [-2.419, 1.782, 14.016], [-1.408, -0.719, 14.02], [-7.492, -0.597, 14.084], [-3.886, -1.903, 14.094], [-4.945, 0.648, 14.127], [-6.432, 3.975, 14.136], [-1.912, 4.088, 15.237], [-4.421, 2.896, 15.321], [-6.963, 1.726, 15.326], [-5.693, -1.243, 15.886], [-0.669, 1.122, 15.915], [-3.162, -0.05, 15.916], [-3.695, 4.777, 17.092], [-6.217, 3.59, 17.111], [-1.184, 5.951, 17.092], [-2.648, 2.237, 17.095], [-5.168, 1.042, 17.115], [-0.134, 3.411, 17.104], [-3.173, -0.055, 18.29], [-5.687, -1.244, 18.285], [-0.668, 1.121, 18.289], [-4.427, 2.919, 18.878], [-6.961, 1.722, 18.883], [-1.925, 4.093, 18.879], [-2.445, 1.802, 20.074], [-4.961, 0.626, 20.07], [-7.477, -0.565, 20.056], [-1.398, -0.738, 20.068], [-3.91, -1.912, 20.076], [-6.427, -3.112, 20.059], [-1.934, 4.093, 21.258], [-4.425, 2.918, 21.253], [-6.958, 1.723, 21.278]]}, "structure_relaxed_in_r2scan": {"lattice_angstrom": [[0.0, 7.121, 0.0], [-7.553, -3.561, 0.0], [3.287, -1.168, 37.582]], "species": ["V", "V", "V", "Ir", "Ir", "Ir", "Ir", "Ir", "Ir", "V", "V", "V", "V", "V", "F", "F", "F", "F", "F", "F", "F", "F", "F", "F", "F", "F", "C", "C", "C", "C", "C", "C", "C", "C", "C", "C", "C", "C", "C", "C", "C", "C", "C", "C", "C", "C", "C", "C", "C", "C", "C", "C", "C", "C", "C", "C", "C", "C", "C", "C", "C", "C", "C", "C", "C", "C", "C", "C", "C", "C", "C", "C", "C", "C", "C", "C", "C", "C", "C", "C", "C", "C", "C", "C", "C", "C", "C", "C", "C", "C", "C", "C", "C", "C", "C", "C", "C", "C", "C", "C", "C", "C", "C", "C", "C", "C", "C", "C", "C", "C", "C", "C", "C", "C", "C", "C", "C", "C", "C", "C", "C", "C", "C", "C", "C", "C", "C", "C", "C", "C", "C", "C", "C", "C", "C", "C", "C", "C", "C", "C", "C", "C", "C", "C", "C", "C", "C", "C", "C", "C", "C", "C", "C", "C", "C", "C", "C", "C", "C", "C", "C", "C", "C", "C", "C", "C", "C", "C", "C", "C", "C", "C", "C", "C", "C", "C", "C", "C", "C", "C", "C", "C", "C", "C", "C", "C", "C", "C", "C", "C", "C", "C", "C", "C", "C", "C", "C", "C", "C", "C", "C", "C", "C", "C", "C", "C", "F", "F", "F", "F", "F", "F", "F", "F", "F", "F", "F", "F", "V", "V", "V", "V", "V", "Ir", "Ir", "Ir", "Ir", "Ir", "Ir", "V", "V", "V", "V", "V", "V", "Ir", "Ir", "Ir", "Ir", "Ir", "Ir", "V", "V", "V", "V", "V", "V", "Ir", "Ir", "Ir", "Ir", "Ir", "Ir", "V", "V", "V"], "cartesian_positions_angstrom": [[-4.291, 1.89, -15.016], [-1.782, 3.002, -15.017], [-6.812, 0.665, -14.945], [-3.796, 4.122, -13.732], [-2.276, 0.773, -13.73], [-1.25, 5.338, -13.717], [-4.824, -0.447, -13.705], [-6.307, 2.977, -13.614], [-7.318, -1.643, -13.607], [-4.303, 1.764, -12.729], [-1.771, 3.13, -12.729], [-6.814, 0.668, -12.632], [-5.39, -2.227, -12.181], [-0.682, -0.013, -12.186], [-3.786, 1.357, -9.378], [-1.261, 4.906, -9.375], [-6.302, 1.368, -9.372], [-3.773, 4.909, -9.384], [-1.258, 1.346, -9.387], [-0.005, 3.069, -9.351], [-2.51, 3.064, -9.36], [-6.299, -2.209, -9.385], [-5.03, 3.072, -9.364], [-2.516, -0.499, -9.361], [-5.034, -0.487, -9.358], [-7.547, 3.071, -9.376], [-3.777, 0.858, -8.127], [-1.26, 4.418, -8.118], [-6.294, 0.861, -8.121], [-2.517, 0.025, -8.118], [-7.553, 0.029, -8.11], [-2.519, 3.586, -8.119], [-5.036, 0.027, -8.112], [-3.778, 4.42, -8.124], [-1.259, 0.858, -8.126], [-5.036, 3.586, -8.117], [0.002, 0.028, -8.12], [-6.293, -2.702, -8.119], [-6.293, 1.795, -6.926], [-3.778, 1.792, -6.928], [-1.258, 1.792, -6.927], [-1.258, 5.354, -6.924], [-0.0, 2.658, -6.92], [-2.517, -0.904, -6.922], [-2.519, 2.658, -6.922], [-6.294, -1.765, -6.924], [-3.778, -1.768, -6.926], [-5.036, -0.903, -6.921], [-5.035, 2.658, -6.921], [0.001, 6.219, -6.924], [-3.778, 0.888, -5.667], [-1.258, 4.449, -5.664], [-7.553, -0.002, -5.662], [-1.259, 0.889, -5.667], [-2.518, 0.002, -5.665], [-2.517, 3.56, -5.665], [-7.553, -3.56, -5.665], [-5.035, 3.562, -5.664], [-3.776, 4.45, -5.665], [-6.294, 0.888, -5.665], [-5.036, -0.002, -5.664], [-6.295, -2.67, -5.666], [-3.776, 1.78, -4.41], [0.001, 6.23, -4.406], [-2.517, 2.669, -4.408], [-1.26, 5.342, -4.406], [-0.0, 2.669, -4.405], [-1.259, 1.78, -4.408], [-6.295, -1.78, -4.406], [-5.034, 2.669, -4.407], [-6.293, 1.78, -4.407], [-3.778, -1.781, -4.406], [-2.519, -0.89, -4.407], [-5.036, -0.89, -4.406], [0.0, 0.0, -3.147], [-1.259, 4.451, -3.147], [0.0, 3.561, -3.147], [-1.259, 0.89, -3.147], [-5.036, 3.561, -3.147], [-6.294, 0.89, -3.147], [-5.036, 0.0, -3.147], [-6.294, -2.67, -3.147], [-2.518, 3.561, -3.147], [-3.777, 0.89, -3.147], [-2.518, 0.0, -3.147], [-3.777, 4.451, -3.147], [-6.294, -1.78, -1.888], [0.0, 6.231, -1.888], [-6.294, 1.78, -1.888], [0.0, 2.67, -1.888], [-3.777, -1.78, -1.888], [-5.036, 2.67, -1.888], [-3.777, 1.78, -1.888], [-5.036, -0.89, -1.888], [-1.259, 5.341, -1.888], [-2.518, 2.67, -1.888], [-1.259, 1.78, -1.888], [-2.518, -0.89, -1.888], [-5.036, 0.0, -0.629], [-6.294, -2.67, -0.629], [-5.036, 3.561, -0.629], [-6.294, 0.89, -0.629], [-2.518, 0.0, -0.629], [-3.777, 4.451, -0.629], [-2.518, 3.561, -0.629], [-3.777, 0.89, -0.629], [0.0, 0.0, -0.629], [-1.259, 4.451, -0.629], [0.0, 3.561, -0.629], [-1.259, 0.89, -0.629], [-3.777, 1.78, 0.629], [-5.036, -0.89, 0.629], [-3.777, -1.78, 0.629], [-5.036, 2.67, 0.629], [-1.259, 1.78, 0.629], [-2.518, -0.89, 0.629], [-1.259, 5.341, 0.629], [-2.518, 2.67, 0.629], [-6.294, -1.78, 0.629], [-7.553, 2.67, 0.629], [-6.294, 1.78, 0.629], [-7.553, -0.89, 0.629], [-2.518, 3.561, 1.888], [-3.777, 0.89, 1.888], [-2.518, 0.0, 1.888], [-3.777, 4.451, 1.888], [0.0, 3.561, 1.888], [-1.259, 0.89, 1.888], [0.0, 0.0, 1.888], [-1.259, 4.451, 1.888], [-5.036, 0.0, 1.888], [-6.294, -2.67, 1.888], [-5.036, 3.561, 1.888], [-6.294, 0.89, 1.888], [-1.259, 5.341, 3.147], [-2.518, 2.67, 3.147], [-1.259, 1.78, 3.147], [-2.518, -0.89, 3.147], [-6.294, 1.78, 3.147], [-7.553, -0.89, 3.147], [-6.294, -1.78, 3.147], [-7.553, 2.67, 3.147], [-3.777, 1.78, 3.147], [-5.036, -0.89, 3.147], [-3.777, -1.78, 3.147], [-5.036, 2.67, 3.147], [-7.554, -3.561, 4.407], [-2.52, 3.56, 4.407], [-1.258, 0.891, 4.406], [-6.298, -2.671, 4.408], [-7.552, 0.002, 4.406], [-5.038, 3.562, 4.406], [-1.259, 4.449, 4.405], [-5.036, 0.001, 4.408], [-2.519, 0.001, 4.393], [-6.294, 0.89, 4.409], [-3.777, 0.892, 4.406], [-3.778, 4.452, 4.405], [-2.52, -0.883, 5.641], [-1.258, 1.782, 5.669], [-6.295, 1.784, 5.666], [-7.554, -0.889, 5.668], [-5.037, 2.67, 5.669], [-3.779, 1.782, 5.67], [-5.036, -0.888, 5.67], [-1.262, 5.343, 5.657], [-6.296, -1.776, 5.665], [-2.518, 2.67, 5.669], [-0.002, 6.231, 5.669], [-3.778, -1.777, 5.658], [-1.264, 0.893, 6.922], [-2.518, -0.003, 6.883], [-6.297, -2.668, 6.925], [-3.779, 4.451, 6.917], [-1.26, 4.451, 6.916], [-5.034, 3.564, 6.93], [-0.001, 3.569, 6.929], [-0.002, 0.006, 6.928], [-3.773, 0.892, 6.927], [-5.038, 0.01, 6.93], [-2.52, 3.561, 6.928], [-6.293, 0.897, 6.927], [-1.265, 1.786, 8.197], [-2.52, -0.889, 8.136], [-3.771, -1.759, 8.149], [-6.302, -1.762, 8.182], [-5.023, 2.662, 8.206], [-7.555, 2.655, 8.195], [-0.014, 2.664, 8.204], [-6.288, 1.798, 8.183], [-1.268, 5.36, 8.152], [-2.517, 2.658, 8.206], [-3.769, 1.785, 8.211], [-5.034, -0.905, 8.195], [-1.313, 0.797, 9.374], [-2.513, -0.038, 9.312], [-3.759, 4.474, 9.361], [-3.715, 0.795, 9.402], [-6.281, 0.872, 9.376], [-5.018, 3.627, 9.409], [-6.307, -2.693, 9.375], [-1.28, 4.47, 9.366], [-0.016, 0.027, 9.401], [-0.014, 3.632, 9.413], [-2.522, 3.623, 9.39], [-5.022, 0.032, 9.402], [-1.308, 1.415, 10.595], [-3.693, 5.108, 10.562], [-2.331, -0.232, 12.02], [-6.338, -2.127, 10.6], [-6.271, 1.461, 10.588], [-0.03, 3.186, 10.7], [-1.348, 5.088, 10.566], [-3.712, 1.37, 10.651], [-4.964, 3.166, 10.689], [-5.067, -0.402, 10.699], [-2.547, 3.163, 10.674], [0.003, 6.71, 10.701], [-3.659, -0.685, 13.271], [-0.983, 0.603, 13.187], [-2.329, 3.57, 13.738], [-4.81, 2.51, 13.789], [-7.313, 1.116, 13.836], [-2.788, 1.29, 14.765], [-1.781, -1.209, 14.866], [-7.863, -1.09, 14.758], [-4.28, -2.402, 14.839], [-5.292, 0.146, 14.816], [-6.854, 3.506, 14.777], [-2.256, 3.594, 16.034], [-4.811, 2.406, 16.089], [-7.305, 1.262, 16.11], [-6.097, -1.713, 16.622], [-1.004, 0.676, 16.675], [-3.578, -0.53, 16.713], [-4.063, 4.308, 17.828], [-6.572, 3.133, 17.849], [-1.55, 5.506, 17.834], [-3.017, 1.767, 17.837], [-5.541, 0.588, 17.868], [-0.498, 2.965, 17.86], [-3.53, -0.511, 19.065], [-6.032, -1.694, 19.027], [-1.019, 0.678, 19.037], [-4.788, 2.465, 19.636], [-7.32, 1.278, 19.631], [-2.28, 3.646, 19.629], [-2.795, 1.36, 20.848], [-5.314, 0.18, 20.839], [-7.824, -1.007, 20.813], [-1.748, -1.181, 20.837], [-4.265, -2.362, 20.846], [-6.789, -3.557, 20.81], [-2.272, 3.65, 21.989], [-4.779, 2.474, 21.989], [-7.306, 1.281, 22.028]]}}], "notes_on_the_results": {"notes": ["in cell 2 some or most of the terminating atoms have left the carbon, so the face is no longer as it's named", "the relaxation of cell 2 stopped before it had settled, so those values aren't a fully relaxed interface's", "at electron barriers under 0.36 eV the Fermi level is inside r²SCAN's own conduction band, whose electrons may hold the barrier up", "the search could add or remove atoms at the chemical potentials given, as if from a reservoir, and the interface energy includes what that gained; had the two crystals been their only source, with pure elements left over, the same cells would give −1.57 J/m², or less if those elements reacted in turn"]}, "run_times": ["structure search with the learned potential PET-MAD, 3 runs (154 to 256 atoms): 1,205 to 2,114 s each on 16 vCPUs (AMD EPYC, Intel Xeon).", "r²SCAN relaxation in our DFT code, 2 runs (206 to 256 atoms): 1,084 to 3,623 s each on 16 vCPUs (AMD EPYC).", "r²SCAN single point in our DFT code, 2 runs (206 to 256 atoms): 1,316 to 3,444 s each on 16 vCPUs (AMD EPYC)."]}